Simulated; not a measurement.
{"formula": "TiNBr", "space_group": "Pmmn", "property": "point defect", "of": {"defect": "N vacancy"}, "method": {"name": "r²SCAN+rVV10 supercell at one k-point, searched from several starting structures in PBEsol, corrected for its size, and set against HSE06's band edges", "program": "VASP 6.6.1, with our DFT code for the band edges and the permittivity, and pydefect 0.10.1 for the correction", "known_error": "Seven anion vacancies' levels were 0.6 eV from measured ones on average; formation energies were 0.5 eV off for Schottky and Frenkel pairs, nearly all in halides, and a like calculation of neutral oxygen vacancies was 0.8 eV off."}, "notes": ["Charges from +3 to +1 were calculated, in a supercell of 48 atoms whose images lie 10.3 Å apart. There, at one mean-value k-point, away from Γ, VASP relaxed five defect structures with PBEsol, and then, with r²SCAN+rVV10, the best at each charge that the defect held. A relaxation stops, often at its first step in the second functional, once it is predicted to gain under 4 meV more in the first or 8 meV in the second, and that gain is counted. One that runs out of steps may have up to 50 meV left. The size correction (after Kumagai and Oba) uses a static permittivity of 5 to 78 by axis."], "caution": "Some of these results are doubtful; see the notes after them.", "structure": {"origin_choice": 2, "cell": {"a": 3.354, "b": 3.913, "c": 8.333}, "sites": [["Ti", "2a", 0.25, 0.25, 0.0903], ["N", "2b", 0.25, 0.75, 0.041], ["Br", "2b", 0.25, 0.75, 0.6718]], "relaxed_in": "r²SCAN+rVV10", "starting_structure": "a measured one from the Crystallography Open Database"}, "values": {"host_band_gap_eV": 1.6, "stable_charges": [3, 2, 1, 0], "further_charges_may_be_stable": true, "transition_levels": [{"charges": "+3/+2", "above_valence_band_eV": null, "below_conduction_band_eV": null}, {"charges": "+2/+1", "above_valence_band_eV": null, "below_conduction_band_eV": null}, {"charges": "+1/0", "above_valence_band_eV": null, "below_conduction_band_eV": null}], "formation_energy_with_fermi_level_at_valence_band_top_eV": {"+3": -2.25, "+2": null, "+1": null, "0": null}, "formation_energy_with_fermi_level_in_mid_gap_eV": 0.15, "growth_for_these_energies": {"chemical_potentials_from_elements_at_0_K_eV": {"N": -0.86}, "in_equilibrium_with": ["solid TiBr₄ (structure by analogy)", "solid TiN from the Materials Project"]}, "unpaired_electrons": {"+3": 0, "+2": 1, "+1": 0}}, "ground_state": {"method": "r²SCAN+rVV10", "program": "our DFT code", "energy_above_hull_meV_per_atom": 0, "magnetic_order": "none"}, "notes_on_the_results": {"notes": ["Aligned by the mean electrostatic potential, HSE06's valence-band top lies 0.35 eV below r²SCAN+rVV10's, and its conduction-band bottom 0.36 eV above r²SCAN+rVV10's, whose gap is 0.89 eV with the supercell's settings. Unless it is said below, a deep level stays put while those edges move, so its depth changes by that edge's shift.", "The level (+1/0) is shallow: no supercell had that charge, and a hydrogen-like model with a calculated band mass of 0.4 free-electron masses binds it by roughly 0.01 eV. It isn't clear whether one of its orbitals shifts with a band edge from r²SCAN to HSE06, which leaves its level (+3/+2) and its level (+2/+1) unsettled.", "At a charge of +3, its 4 nearest Ti (at first 2.00 Å away) move about 0.3 Å outwards. At a charge of +2, with one unpaired electron and 71% of the atoms' spin on four Ti, its 4 nearest Ti (at first 2.00 Å away) move about 0.2 Å outwards. At a charge of +1, its 4 nearest Ti (at first 2.00 Å away) move about 0.15 Å outwards.", "By these energies the crystal can't form from Br₂ and N₂ at 1000 K and 1 bar (−1.08 eV for Br and −1.03 eV for N), so the growth that needs the least of those gases is taken, whether or not it is the best.", "At a charge of +2 the defect can capture a hole from the valence-band top, which frees 1.07 eV. Its luminescence isn't settled, since its level (+3/+2) turns on whether one of its orbitals moves with a band edge, which is in doubt, so these numbers are only for information. The atoms then move, by 2.0 amu^½ Å in mass-weighted distance, and give 0.54 eV to phonons, so the emission peaks at 0.53 eV. Of that relaxation, 0.17 eV is the correction for the cell's size, mostly for the ions' polarisation beyond it. The motion and its forces are only those within the cell. By the forces that set off that motion, the phonons' mean energy is 49 meV, and so the Huang–Rhys factor is 11. That makes the band 0.38 eV wide at half its height in the cold, and 0.44 eV at 300 K. The two states' parabolas cross 0.13 eV up, which is the classical barrier to capture without light. Any error in HSE06's gap passes into these energies.", "No run was made at a charge of 0, so a deeper state there isn't ruled out. No run was made at a negative charge, since the search stops where PBEsol shows no level of the defect's own for more electrons, so such a state isn't ruled out.", "These numbers aren't settled, and are only for information. With the Fermi level at the valence-band top, the formation energy came out at −1.19 eV at a charge of +2, −0.01 eV at +1 and 1.58 eV at 0. Counted from the valence-band top, the runs put the level (+3/+2) at 1.07 eV, the level (+2/+1) at 1.17 eV and the level (+1/0) at 1.59 eV.", "With the Fermi level less than 0.75 eV above the valence-band top its energy is below zero, so it would form until it had pushed the Fermi level back.", "The remaining notes are on the crystal's structure and ground state.", "At its size, the gap in r²SCAN+rVV10 is typically 20 to 40% too narrow, by our tests, and can be under half the real one."]}, "run_times": {"this_property": ["Our DFT code, r²SCAN single point, 2 runs (6 atoms): 5 s (336 k-points) and 7 s (80 k-points) on 4 vCPUs.", "Our DFT code, r²SCAN single point with band energies, 2 runs (6 atoms, 210 k-points): 4 s (bands at 12 k-points) and 13 s (bands at 219 k-points) on 4 vCPUs.", "Our DFT code, HSE06 single point (6 atoms, 128 k-points): 12 s on 16 vCPUs (Intel Xeon).", "Our DFT code, r²SCAN single point with band energies (6 atoms, 216 k-points, bands at 4 k-points): 7 s on 4 vCPUs (Intel Xeon).", "Our DFT code, r²SCAN DFPT Γ-point phonons, permittivity and Born charges with their ground state (6 atoms, 210 k-points, 1,666-point k-mesh for the density and further k-points of its own for the field's response): 2.3 min on 16 vCPUs (Intel Xeon).", "pydefect, finite-size charge corrections, 10 runs: 2 to 3 s each on 4 vCPUs (AMD EPYC), summing to 24 s.", "Its runs, timed or not, include those on the perfect crystal, and any on an element, but not those behind its hull of competing phases."]}}